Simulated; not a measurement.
{"formula": "Co2B", "space_group": "I4/mcm", "property": "magnetic moments under pressure", "method": {"name": "r²SCAN, from cells of slightly less and more volume with the shape and atoms relaxed, at 0 K", "program": "dft", "known_error": "In our tests of r²SCAN on three strongly magnetic metals, the net moment's fall with pressure was within 12% of the measured one in two of them, but three times too small in YFe₂, and in 29 crystals whose d ln m/d ln V was 1 or more, another meta-GGA found no magnetic order in half, and typically differed by a factor of two in the rest."}, "notes": ["The remaining notes are on the crystal's structure and ground state.", "r²SCAN puts the magnetic metals Cr, Fe and Co too low in energy beside many of their compounds, so one that has been made can seem unstable, most of all where that element is among its competing phases.", "r²SCAN can give a metal moments that are too large, or that the real one lacks, and can choose the wrong order."], "values": {"log_moment_slope_with_log_volume": 0.73, "hydrostatic_bulk_modulus_GPa": 277}, "structure": {"cell": {"a": 4.925, "c": 4.256}, "sites": [["Co", "8h", 0.1688, 0.6688, 0], ["B", "4a", 0, 0, 0.25]], "relaxed_in": "r²SCAN", "starting_structure": "a measured one from the Crystallography Open Database"}, "ground_state": {"method": "r²SCAN", "program": "dft", "energy_above_hull_meV_per_atom": 9, "magnetic_order": "ferromagnetic"}, "notes_on_the_results": {"notes": ["With 2% less and more volume (steps of 0.02 in ln V), and the shape and atoms relaxed, in the same magnetic order, the pressure changes by +5.79 and −5.29 GPa, which is a bulk modulus of 277 GPa. Each 1% of volume changes a by 0.30% and c by 0.40%.", "The integral of the spin density's size, which is 1.04 μB per atom, changes by −1.47% when squeezed and by +1.43% when stretched, so d ln m/d ln V is 0.73. The net moment changes by −0.029 and +0.027 μB per formula unit."]}, "run_times": {"this_property": ["r²SCAN relaxation in a fixed cell, 5 runs (6 atoms, 12×12×12 k-mesh, spin-polarised): from 10 s (1 step) to 54 s (3 steps) on 16 vCPUs (AMD EPYC), summing to 2.7 min."]}}